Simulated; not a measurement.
{"formula": "Zr2InC", "space_group": "P6_3/mmc", "property": "plasma frequency and Fermi velocity", "method": {"name": "r²SCAN", "program": "The DFT code and BoltzTraP2 26.3.1", "known_error": "In our tests on 28 metals, its plasma frequencies missed the measured ones by 13% in the median and were mostly too high, most of all in the magnets Fe and FeSn, at 1.7 and 2.6 times the measured."}, "notes": ["BoltzTraP2 interpolated the bands from 1897 irreducible k-points. The sums over the Fermi surface are at 300 K, without spin–orbit coupling. The plasma frequency is Drude's, unscreened. All electrons are taken to have one mean free path λ, which isn't calculated. Correlations that make electrons heavier are left out."], "structure": {"cell": {"a": 3.363, "c": 15.028}, "sites": [["Zr", "4f", "1/3", "2/3", 0.5824], ["In", "2c", "1/3", "2/3", 0.25], ["C", "2a", 0, 0, 0]], "relaxed_in": "r²SCAN", "starting_structure": "a calculated one from the Materials Project"}, "values": {"plasma_frequency_eV": 3.83, "rms_fermi_velocity_1e5_m_per_s": 6.33, "resistivity_times_mean_free_path_1e-16_ohm_m2": 21.7, "lowest_plasma_frequency_eV": 1.81, "highest_plasma_frequency_eV": 4.51, "resistivity_times_mean_free_path_along_best_axis_1e-16_ohm_m2": 16.0, "resistivity_times_mean_free_path_along_worst_axis_1e-16_ohm_m2": 76.1}, "ground_state": {"method": "r²SCAN", "program": "dft", "energy_above_hull_meV_per_atom": 0, "magnetic_order": "none"}, "notes_on_the_results": {"notes": ["The plasma frequency is 4.51 eV in the ab plane and 1.81 along c, with a root mean square of 3.83.", "The resistivity times λ is 16.0 × 10⁻¹⁶ Ω m² in the ab plane and 76.1 along c, with a harmonic mean of 21.7."]}, "run_times": {"this_property": ["r²SCAN single point with band energies, 2 runs (8 atoms, 432 k-points): 5 s (bands at 48 k-points) and 7 s (bands at 126 k-points) on 4 vCPUs (AMD EPYC).", "r²SCAN single point with band energies, 7 runs (8 atoms, 432 k-points): from 5 s (bands at 320 k-points) to 23 s (bands at 1,897 k-points) on 16 vCPUs (AMD EPYC), summing to 66 s.", "BoltzTraP2, band interpolation and Boltzmann transport, 5 runs (8 atoms, 5 bands): from 4 s (48 irreducible k-points) to 31 s (1,897 irreducible k-points) on 4 vCPUs (Intel Xeon), summing to 56 s.", "Together these used 22 vCPU-minutes."]}}